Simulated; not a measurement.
{"material": "amorphous Si₂₇Se₇₃", "nominal_atomic_percent": {"Se": 73.0, "Si": 27.0}, "how_its_cells_were_made": "A learned potential (a NEP) cooled 6 melts of about 100 atoms (starting temperature 1200 K) at 0.7 K/ps, under 0.3 GPa, and another, PET-MAD, annealed them. VASP, in r²SCAN+rVV10 without spin, then relaxed each glass's atoms and volume at 0 K. The melts were cooled under a load, which was chosen to bring six trial glasses near their measured densities. So fast a quench leaves more disorder than a real glass has, and the composition may really crystallise or unmix.", "cell": "Number 3 of 6. One cell's values scatter about the glass's.", "atoms_in_the_cell": {"Se": 73, "Si": 27}, "structure": {"method": "A learned potential's quench, last relaxed in r²SCAN+rVV10 by our DFT code.", "cubic_cell_side_angstrom": 14.728, "positions_angstrom": {"Se": [[12.22, 2.74, 8.75], [13.16, 3.93, 5.31], [6.72, 4.8, 8.86], [1.24, 0.86, 2.43], [10.69, 1.85, 7.13], [5.59, 9.48, 10.94], [10.26, 12.38, 7.46], [8.59, 12.29, 2.19], [5.5, 12.16, 8.4], [6.89, 3.59, 13.02], [13.82, 7.83, 12.53], [12.25, 13.45, 8.18], [5.72, 10.53, 2.28], [8.7, 9.27, 8.71], [8.83, 8.68, 3.45], [4.52, 2.2, 0.46], [12.92, 11.0, 10.76], [5.26, 13.05, 12.12], [4.22, 3.24, 7.24], [3.3, 11.1, 4.75], [7.56, 11.07, 5.67], [13.54, 11.2, 13.04], [0.72, 8.69, 6.21], [7.4, 10.45, 14.08], [10.53, 1.88, 3.42], [10.78, 10.17, 8.16], [0.45, 5.77, 9.52], [3.7, 6.95, 8.35], [10.61, 2.41, 13.92], [0.22, 6.29, 3.26], [13.1, 4.17, 11.86], [2.64, 0.3, 9.83], [5.29, 14.0, 2.73], [5.37, 7.95, 5.05], [2.73, 8.27, 2.36], [14.35, 0.85, 13.81], [14.11, 1.41, 8.86], [9.85, 5.98, 13.11], [10.27, 9.38, 12.44], [7.68, 14.43, 5.91], [14.15, 1.77, 1.2], [8.35, 7.63, 7.06], [7.09, 6.41, 10.56], [2.54, 5.19, 0.35], [11.46, 10.02, 1.07], [6.72, 0.59, 9.35], [4.77, 5.13, 3.05], [2.95, 0.8, 12.12], [2.84, 7.32, 12.04], [14.07, 12.04, 7.91], [1.03, 2.53, 7.55], [6.43, 2.38, 3.83], [3.57, 10.38, 14.11], [2.15, 2.76, 3.44], [1.98, 10.83, 11.13], [1.19, 2.23, 12.66], [3.45, 3.84, 10.61], [1.47, 9.5, 9.24], [8.32, 12.01, 10.86], [9.62, 3.61, 10.5], [11.7, 13.71, 0.82], [10.31, 12.97, 13.76], [11.23, 11.61, 4.3], [8.19, 4.42, 1.48], [7.86, 0.77, 0.58], [11.72, 7.25, 9.76], [4.22, 0.02, 6.19], [11.78, 5.11, 1.87], [0.57, 12.64, 5.94], [12.09, 7.59, 4.8], [9.55, 4.88, 4.9], [5.71, 7.28, 0.13], [14.59, 10.12, 3.16]], "Si": [[11.02, 3.13, 5.28], [11.37, 10.93, 13.72], [6.47, 13.22, 10.18], [10.85, 11.98, 2.07], [4.45, 4.85, 8.84], [12.84, 5.65, 3.83], [6.59, 11.18, 12.1], [9.99, 4.03, 2.81], [3.98, 6.57, 1.47], [8.44, 2.85, 14.55], [6.02, 14.17, 7.47], [14.23, 8.18, 4.32], [13.44, 6.27, 10.93], [2.84, 2.42, 8.92], [4.28, 9.37, 3.6], [2.05, 7.36, 9.9], [7.49, 8.83, 5.28], [10.87, 4.09, 12.36], [8.29, 4.93, 11.8], [1.09, 10.6, 5.03], [3.48, 3.7, 1.83], [5.88, 0.33, 4.65], [3.57, 9.49, 12.02], [5.5, 9.55, 0.26], [9.05, 10.92, 3.94], [6.03, 1.26, 1.88], [12.19, 8.89, 11.3]]}}, "density": {"method": "The volume that VASP's r²SCAN+rVV10 gave after the learned potential's quench.", "known_error": "It was about 4% under the measured density in 32 chalcogenide glasses and films.", "g_per_cm3": 3.39}, "thermal_conductivity": {"method": "Calculated by the harmonic theory of Allen and Feldman, in r²SCAN+rVV10 without spin, by our plane-wave PAW DFT code. That relaxed the cell's atoms again at its volume, to 0.003 eV/Å, and found its force constants by perturbation theory, at 300 eV and Γ. They were interpolated to 4×4×4 wavevectors, with the long-ranged forces of the Born charges. A mode's diffusivity sums its couplings to the others by the heat flux, and we gave that sum's delta function a Gaussian's standard deviation of 0.46 meV, which is four spacings of the lower half of the modes. The modes have Bose–Einstein statistics, and the structure is frozen at every temperature. Anharmonicity, the long free paths of sound waves, any electrons' heat and a film's interfaces are left out.", "known_error": "It usually reads low, and it failed its check on changes. For about 35 chalcogenide glasses and films at room temperature, it gave a median of about 0.75 of the measured value, and 0.6 to 1.15 for eight in ten. Most bulk selenides read about 0.7, as did Ge₂Sb₂Te₅, the best-measured film, while one laboratory's films and two Te-rich glasses mostly read high. It followed the changes among bulk Ge–Ga–Se glasses, but among like tellurides it did worse than assuming none. Other temperatures are unchecked, and many such glasses soften or crystallise below 600 K.", "at_300_k_w_per_m_k": 0.14, "along_x_y_and_z_at_300_k_w_per_m_k": [0.14, 0.125, 0.156], "by_temperature_w_per_m_k": {"100 K": 0.111, "150 K": 0.123, "200 K": 0.131, "250 K": 0.137, "300 K": 0.14, "400 K": 0.144, "500 K": 0.146, "600 K": 0.147}}, "dielectric_response": {"method": "Perturbation theory in r²SCAN+rVV10 by our DFT code, on one shifted k-point, with the ions' part from the harmonic modes at Γ. One soft mode can dominate that part in a cell.", "known_error": "These weren't checked against measurements, and defect levels in a quenched cell's gap can inflate them. In 99 chalcogenide cells the electronic constant was a median 6% above that of a method in VASP, and the static one 9%.", "electronic_dielectric_constant": 4.71, "static_dielectric_constant": 5.73, "mean_born_charges_e": {"Se": -0.81, "Si": 2.19}}, "run_times": ["r²SCAN+rVV10 relaxation, perturbation theory with a field and Allen–Feldman sums in our DFT code (100 atoms): 1,015 s on 16 vCPUs (AMD EPYC)."]}